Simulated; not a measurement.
{"material": "amorphous Al₅₂B₂₅Si₂₃ oxide", "nominal_atomic_percent": {"Al": 19.89, "B": 9.56, "O": 61.76, "Si": 8.8}, "how_its_cells_were_made": "The learned potential PET-MAD-S 1.6 cooled 6 melts of about 102 atoms (starting temperature 3900 to 4300 K) at 110 to 120 K/ps, with its pressure corrected to DFT's, to 45% of their starting temperature, and then to 300 K in a few ps. VASP, in r²SCAN+rVV10 without spin, then relaxed each glass's atoms and volume at 0 K. Springs kept the hot anions from pairing. So fast a quench leaves more disorder than a real glass has, and the composition may really crystallise or unmix.", "cell": "Number 6 of 6. One cell's values scatter about the glass's.", "atoms_in_the_cell": {"Al": 20, "B": 10, "O": 63, "Si": 9}, "structure": {"method": "A learned potential's quench, last relaxed in r²SCAN+rVV10 by our DFT code.", "cubic_cell_side_angstrom": 10.776, "positions_angstrom": {"Al": [[6.24, 6.92, 8.49], [6.58, 4.61, 1.63], [7.62, 7.8, 6.06], [8.88, 4.91, 10.62], [5.25, 2.65, 3.11], [4.31, 9.31, 2.08], [10.35, 8.4, 0.5], [2.26, 3.76, 2.23], [6.06, 3.82, 9.38], [6.2, 4.82, 6.76], [7.38, 9.25, 8.76], [2.05, 6.99, 1.75], [9.47, 6.64, 8.13], [9.04, 0.27, 2.02], [3.51, 0.34, 7.57], [0.93, 5.51, 4.17], [4.87, 6.88, 2.94], [10.1, 2.54, 3.46], [0.79, 3.9, 6.17], [10.3, 0.01, 9.85]], "B": [[4.54, 2.48, 6.05], [7.05, 10.59, 6.22], [7.52, 0.48, 10.01], [8.58, 6.66, 1.36], [6.22, 0.54, 1.38], [9.49, 4.24, 7.72], [4.24, 3.22, 0.42], [3.07, 7.79, 10.28], [10.43, 0.05, 4.74], [7.58, 3.77, 4.4]], "O": [[9.34, 7.51, 6.53], [1.81, 5.44, 2.65], [5.58, 5.98, 1.71], [10.14, 0.66, 3.53], [5.25, 10.41, 0.87], [6.34, 10.64, 9.41], [0.33, 9.14, 9.69], [5.61, 5.31, 8.52], [10.4, 4.94, 7.0], [10.25, 3.92, 0.08], [7.46, 1.0, 6.74], [9.32, 6.76, 0.18], [4.44, 6.03, 4.41], [7.8, 1.76, 9.39], [2.21, 4.94, 5.46], [6.38, 10.48, 5.05], [7.34, 9.4, 6.92], [0.09, 0.92, 5.66], [4.13, 1.96, 7.15], [7.89, 10.11, 2.91], [3.39, 7.82, 2.56], [7.41, 0.63, 0.68], [0.22, 3.89, 4.46], [8.53, 10.25, 9.62], [7.96, 7.52, 8.69], [5.78, 8.45, 2.77], [2.94, 3.29, 0.76], [5.19, 3.36, 1.45], [1.83, 0.13, 7.54], [4.05, 10.39, 3.46], [3.55, 3.59, 3.56], [5.71, 8.42, 9.22], [5.96, 1.19, 2.51], [4.67, 3.93, 5.92], [6.57, 3.83, 3.37], [9.32, 2.06, 1.75], [0.23, 6.84, 8.83], [0.58, 7.81, 1.7], [0.31, 1.39, 10.62], [4.12, 10.28, 6.15], [7.18, 4.33, 10.65], [0.42, 7.02, 4.73], [0.75, 2.84, 2.19], [2.65, 6.71, 0.15], [9.9, 10.06, 0.87], [8.32, 5.37, 1.73], [7.36, 4.51, 5.51], [3.9, 10.61, 9.15], [0.93, 8.46, 6.97], [8.21, 7.84, 1.86], [4.69, 3.0, 9.95], [2.66, 8.07, 8.98], [10.2, 0.67, 8.2], [6.64, 3.27, 7.76], [7.66, 7.83, 4.39], [4.85, 1.79, 4.85], [8.87, 5.03, 8.71], [6.44, 6.68, 6.72], [8.6, 2.94, 4.22], [10.25, 9.48, 4.95], [9.16, 2.97, 7.42], [1.17, 2.62, 7.17], [3.9, 8.75, 0.15]], "Si": [[10.59, 2.54, 0.8], [3.69, 4.7, 4.8], [4.78, 0.02, 4.82], [4.94, 9.8, 10.0], [1.09, 8.16, 8.57], [10.69, 8.14, 5.75], [0.62, 1.09, 7.23], [7.4, 8.62, 3.04], [7.84, 2.13, 7.82]]}}, "density": {"method": "The volume that VASP's r²SCAN+rVV10 gave after the learned potential's quench.", "known_error": "It was 4% from the measured density (root mean square) in 45 oxide glasses and dense films.", "g_per_cm3": 2.53}, "thermal_conductivity": {"method": "Calculated by the harmonic theory of Allen and Feldman, in r²SCAN+rVV10 without spin, by our plane-wave PAW DFT code. That relaxed the cell's atoms again at its volume, to 0.003 eV/Å, and found its force constants by perturbation theory, at 500 eV and Γ. They were interpolated to 4×4×4 wavevectors, with the long-ranged forces of the Born charges. A mode's diffusivity sums its couplings to the others by the heat flux, and we gave that sum's delta function a Gaussian's standard deviation of 1.6 meV, which is four spacings of the lower half of the modes. The modes have Bose–Einstein statistics, and the structure is frozen at every temperature. Anharmonicity, the long free paths of sound waves, any electrons' heat and a film's interfaces are left out.", "known_error": "It usually reads low, and it failed its check on films. For about 55 bulk oxide glasses at room temperature, it gave a median 0.8 of the measured value, and 0.65 to 1.1 for eight in ten. About a quarter of those were measured as diffusivities, which we multiplied by our own heat capacities. For 19 oxide and nitride films the median was 0.8 too, but that range was 0.5 to 1.6, and it predicted the changes between one laboratory's films no better than assuming none. In–Zn and In–Ga–Zn oxides read 0.45 to 0.75, and no oxide of Hf or Zr could be checked. Other temperatures are nearly unchecked, and the cold values can be much lower still, as Si₃N₄'s was at 100 K.", "at_300_k_w_per_m_k": 0.95, "along_x_y_and_z_at_300_k_w_per_m_k": [0.775, 1.07, 1.01], "by_temperature_w_per_m_k": {"100 K": 0.427, "150 K": 0.623, "200 K": 0.767, "250 K": 0.872, "300 K": 0.95, "400 K": 1.05, "500 K": 1.12, "600 K": 1.16}}, "dielectric_response": {"method": "Perturbation theory in r²SCAN+rVV10 by our DFT code, on a shifted 2×2×2 mesh, with the ions' part from the harmonic modes at Γ. One soft mode can dominate that part in a cell.", "known_error": "These weren't themselves checked against measurements. In 356 oxide cells both constants were a median 2% above those of a method in VASP, whose static constant erred by about 25% against measured oxides. That one was 1.6 to 1.8 times too high for five of nine films with much La or Zr, and only 0.4 to 0.6 of the four highest measured constants, those of Nb₂O₅, SrTa₂O₆, LaLuO₃ and a bismuth borate.", "electronic_dielectric_constant": 2.43, "static_dielectric_constant": 5.71, "mean_born_charges_e": {"Al": 2.72, "B": 2.16, "O": -1.67, "Si": 3.24}}, "run_times": ["r²SCAN+rVV10 relaxation, perturbation theory with a field and Allen–Feldman sums in our DFT code (102 atoms): 308 s on 16 vCPUs (AMD EPYC)."]}